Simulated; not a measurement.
{"series": "Interstitial Be at the dislocations of AlP", "what_changes": "the dislocation", "about": "These values are gathered from the members' own records, and the series may have further members that aren't given here. A pair of members is compared in the methods that have both. The methods disagree on it if two put it in opposite orders, each by more than any stated margin, and it's otherwise too close to tell if one is within that margin. Signs are counted likewise. A percentage is null where the mean size is within the margin. Agreement between methods doesn't show that they're right.", "quantities": [{"quantity": "the binding energy at the best place found, with the Fermi level at mid-gap unless a note says otherwise, in eV (positive for attraction)", "methods_and_checks": ["Plane-wave PAW DFT, on periodic arrays of dislocations 1 to 4 nm apart. r²SCAN relaxed the structures, and the other methods are single points. This kind of calculation missed its small check against measurements. In Si, r²SCAN binds neutral O 44% and neutral B 90% more strongly than measured, and neutral Au 53% more weakly, though measurements average over sites. A weaker check of sites, mostly against images of nitride alloys, passed with 9 of 10: in eight cases in GaN, AlN and diamond (four from one experiment) r²SCAN puts the solute on the observed side of the core, as its size alone would, and in GaN it picks the dislocation that gathers more Al, but not the one that gathers more Mg. Binding energies in other hosts, and the charge levels, are unchecked."], "members": [{"member": "30° Shockley partial (Al core)", "note": "Its charge is +2 at the core and +2 in the perfect crystal. Its Fermi level is 55% of the way up the gap. In HSE06 the clean cell would itself take up charge at that Fermi level, so the neutral line isn't the true reference there. Its record lists other doubts."}, {"member": "30° Shockley partial (P core)", "note": "Its charge is 0 at the core and +2 in the perfect crystal. In r²SCAN the clean cell would itself take up charge at that Fermi level, so the neutral line isn't the true reference there.", "r²SCAN": 1.92, "HSE06": 1.64, "dielectric-dependent r²SCAN hybrid": 1.88}]}]}